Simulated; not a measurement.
{"formula": "YAgOTe", "space_group": "P4/nmm", "property": "orbital make-up of the electronic states", "method": {"name": "r²SCAN, with Löwdin's projections of the states", "program": "our DFT code", "known_error": "In our tests on 61 crystals, our DFT code and VASP agreed within 0.05 eV on a centre and 1 point on a share nine times in ten, but another choice of orbitals often changes a share by 10 to 60% of itself, and typically moves a centre by 0.1 eV, or by 0.3 for an early metal's d and 0.7 for a metal's p."}, "notes": ["Our DFT code projects the states on free atoms' orbitals, made orthogonal by Löwdin's method, and our own script averages over energy, so counts and shares are approximate.", "A shell's centre is the mean energy of the middle 80% of its filled states, over all its element's atoms, and its marks are the means around their 10% and 90% points. Its count includes its share of the bonds, so a formally empty shell has one too.", "What a shell has below the lowest energy that is counted, as in the 2s bands of N, O and F, is left out, so its count can be short.", "Energies are from the valence-band top, and states are counted down to −12 eV, or −17 for Te 5s. A shell may have gaps between its marks, so its centre is a mean and needn't be a level. Weight in a distant band can pull a mark far out, and the centre too.", "The shares of the highest filled and the lowest empty state are means over any states that are degenerate with them. Those within 0.3 eV can differ, since a flatter band nearby can outweigh that state.", "The d shell of Y is wide enough to take in part of the neighbours' states, so its weight in the filled states can be too high.", "These states are calculated without spin–orbit coupling, which would split Te 5p.", "The remaining notes are on the crystal's structure and ground state.", "r²SCAN puts Cu's and Ag's filled d levels too high, so such a compound's gap is typically 0.6 to 1.1 eV too narrow, and can close.", "With spin–orbit coupling a gap in r²SCAN is usually too narrow, so it needn't be nearer the real one than the gap without."], "caution": "Some of these results are doubtful; see the notes after them.", "structure": {"origin_choice": 2, "cell": {"a": 4.04, "c": 10.012}, "sites": [["Ag", "2a", 0.75, 0.25, 0], ["Y", "2c", 0.25, 0.25, 0.3954], ["O", "2b", 0.75, 0.25, 0.5], ["Te", "2c", 0.25, 0.25, 0.7903]], "relaxed_in": "r²SCAN", "starting_structure": "a calculated one from the Alexandria database"}, "values": {"filled_shells": {"Ag 4d": {"electrons_per_atom": 9.9, "centre_eV": -4.48, "lower_mark_eV": -5.5, "upper_mark_eV": -2.9}, "Y 4d": {"electrons_per_atom": 1.4, "centre_eV": -4.26, "lower_mark_eV": -7.2, "upper_mark_eV": -1.4}, "O 2p": {"electrons_per_atom": 4.9, "centre_eV": -4.2, "lower_mark_eV": -5.3, "upper_mark_eV": -3.0}, "Te 5s": {"electrons_per_atom": 1.8, "centre_eV": -11.23, "lower_mark_eV": -11.6, "upper_mark_eV": -8.1}, "Te 5p": {"electrons_per_atom": 4.8, "centre_eV": -2.55, "lower_mark_eV": -5.3, "upper_mark_eV": -0.6}}, "shares_within_0.3_eV_of_the_valence_band_top_percent": {"Te 5p": 78, "Ag 4d": 9, "Y 4d": 8, "O 2p": 3, "the rest": 2}, "shares_within_0.3_eV_of_the_conduction_band_bottom_percent": {"Y 4d": 43, "Te 5p": 7, "Te 5s": 5, "O 2p": 4, "Ag 4d": 2, "the rest": 40}, "shares_of_the_highest_filled_state_percent": {"Te 5p": 79, "Ag 4d": 8, "Y 4d": 7, "O 2p": 5, "the rest": 1}, "shares_of_the_lowest_empty_state_percent": {"Te 5s": 24, "Te 5p": 18, "Y 4d": 3, "Ag 4d": 2, "the rest": 54}}, "ground_state": {"method": "r²SCAN", "program": "our DFT code", "energy_above_hull_meV_per_atom": 36, "magnetic_order": "none"}, "notes_on_the_results": {"notes": ["The rest of the states lies in shells that aren't named, such as most elements' outer s, or in no orbital, as between the atoms. At the conduction-band bottom it is so large that the named shells are a poor description. Most metals' empty p shells aren't projected on, so their neighbours' counts and shares take in part of that weight."]}, "run_times": {"this_property": ["Our DFT code, r²SCAN single point with density of states (8 atoms, 108 k-points, 1,176-point k-mesh for the density of states): 14 s on 16 vCPUs (AMD EPYC)."]}}